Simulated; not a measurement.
{"formula": "(O2)Zn2F6", "space_group": "P2/c", "property": "Bader charges", "method": {"name": "r²SCAN+rVV10, with Bader's analysis of the density", "program": "our DFT code", "known_error": "In our tests on over 100 crystals, our DFT code's and VASP's mean charges of an element differed by 0.01 e in the median, and by about 0.3 e at most, in perchlorates, where our DFT code's match a calculation with all the electrons."}, "notes": ["Sites are numbered by element in the order of the structure's list, and are given only where an element's atoms differ by 0.05 e or more.", "A Bader charge is not an oxidation state: in a salt it's usually smaller, and in an alloy it also counts how the atoms share the space.", "Our own script averages the atoms' charges, and gives any maximum of the density on a bond between two like atoms of a non-metal or metalloid to those atoms.", "Electrons between the atoms, as in an electride, count as an atom's unless the density has a maximum there.", "The remaining notes are on the crystal's structure and ground state.", "r²SCAN+rVV10 can give a metal moments that are too large, or that the real one lacks, and can choose the wrong order."], "caution": "The crystal's structure or ground state is in some doubt; see the notes after the results.", "values": {"mean_charges_e": {"Zn": 1.63, "O": 0.27, "F": -0.63}, "charges_of_unlike_sites_e": {"F1": -0.53, "F2": -0.64, "F3": -0.73}, "mean_basin_volumes_Å3": {"Zn": 8.0, "O": 13.3, "F": 15.0}}, "structure": {"cell": {"a": 4.071, "b": 8.483, "c": 8.826, "beta": 115.83}, "sites": [["Zn", "4g", 0.1102, 0.1466, 0.1028], ["O", "4g", 0.1332, 0.3798, 0.8108], ["F", "4g", 0.0534, 0.3566, 0.0339], ["F", "4g", 0.1313, 0.0805, 0.628], ["F", "4g", 0.3457, 0.1626, 0.351]], "relaxed_in": "r²SCAN+rVV10", "starting_structure": "a calculated one from the Alexandria database"}, "ground_state": {"method": "r²SCAN+rVV10", "program": "our DFT code", "energy_above_hull_meV_per_atom": 97, "magnetic_order": "ferrimagnetic", "kind_of_order_is_decided_in_this_method": false}, "notes_on_the_results": {"notes": ["The basins leave out 4% of the cell, where the density is under 0.001 electrons per bohr³.", "The remaining notes are on the crystal's structure and ground state.", "The magnetic order is undecided, since the lowest states are too close to rank with confidence.", "The crystal's O₂ or O₃ groups have unpaired electrons, which r²SCAN+rVV10 spreads into a band. The superoxides of K, Rb and Cs are really insulators (Kováčik et al., 2012, arXiv:1206.1423), and this crystal may well be one too."]}, "run_times": {"this_property": ["Our DFT code, r²SCAN+rVV10 single point with Bader charges (20 atoms, 384 k-points, spin-polarised): 98 s on 16 vCPUs (AMD EPYC)."]}}